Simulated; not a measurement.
{"material": "amorphous Al₀.₉Ti₀.₁O₁.₅₅ on monolayer WS₂", "family": "amorphous insulators on monolayer channels", "design": {"channel": "WS2", "host": "Al", "guest": "Ti", "share": 0.1, "nitrogen": 0}, "what": "one periodic stack of amorphous Al₀.₉Ti₀.₁O₁.₅₅ and monolayer WS₂, with two interfaces", "formula": "Al46Ti5W12H8O83S24", "method": "A stack is periodic, with one perfect trigonal prismatic sheet of 12 formula units between the two faces of a film of the insulator. The film was melted and quenched alone by the learned potential PET-MAD, with every mass set to 25 u, and four hydrogens on each face, which extra anions balance (two H₂O in an oxide). Restraints kept it within 21 Å, the anions apart, and each hydrogen on an anion near its face. That potential, with D3's dispersion, laid the sheet on the film and set the stack's height. Then r²SCAN+rVV10 relaxed its atoms for up to about eight steps at Γ, and r²SCAN at one other k-point lined up the sheet and the film's middle by the potentials at their atoms. The insulator's edges are medians over 6 cells of the glass alone, which PET-MAD quenched and r²SCAN relaxed. They are from PBE0 with 1/ε∞ of exact exchange, in one snapshot of PET-MAD's zero-point and 300 K vibrations. The sheet is cut from the 2H crystal, as r²SCAN+rVV10 relaxes that. Its edges are the free sheet's in HSE06, each moved as spin–orbit coupling moves r²SCAN's. The code is our DFT code, but for the crystal, the spin–orbit shifts and the glass's ε∞, which are VASP's.", "check_against_measurements": {"summary": "This method failed its check, against 20 barriers for holes by photoemission on MoS₂ and WS₂ of one or more layers. A change of insulator was 1.31 eV off (root mean square), where 0.5 was allowed and predicting no change gives 1.28. The values were 1.0 eV off, and the worst, one each of TiO₂ and ZnO, 2.5 eV. Three changes of channel on silica were 0.95 eV off, against 0.57. Six conduction edges by internal photoemission were from 0.4 eV too low to 1.4 eV too high. These figures are from before hydrogen was tethered to the anions in the melt. The channel's gap, which the barrier for electrons subtracts, is unchecked, as are the density, the permittivity and the bonds.", "properties": {}}, "caveats": ["The barriers rest on the dipoles of the film's faces, which the potential and the assumed amount of hydrogen set, and the standard errors leave that out. The potential feels no long-range field, and nothing keeps a film unpolarised. So a stack's barriers are for the film's middle, between faces whose own can differ by 2 eV. An insulator that is grown on a sheet may meet it quite differently, and its screening of the sheet's gap isn't included.", "A stack has a gap if r²SCAN gives it over 0.3 eV at its one k-point. The others are averaged in, and the mean is unsound if they are the majority.", "By our own rule, a cell is partly crystallised if its cations' strongest Bragg peak is over half a perfect crystal's. Glassy ones have 0.15 to 0.4 of it, and some lie between.", "The hybrid's gaps of these glasses can miss those of real films by about 2 eV either way. Silica's is 9.9 eV against a measured 8.9 (Afanas'ev and Stesmans, 2000).", "The quick quench leaves defects in some films, such as molecules of water, or silicon with under four anions."], "against_photoemission": "This very pair wasn't compared. In the check's Al₂O₃ on monolayer WS₂, the barrier for holes is 0.32 eV above one group's measured value. This design may miss by another amount.", "this_stack": {"electron_barrier_ev": 1.29, "hole_barrier_ev": 3.595, "r2scan_gap_at_one_k_point_ev": 1.695}, "mean_of_all_stacks": {"electron_barrier_ev": 1.7, "hole_barrier_ev": 3.183, "percent_with_a_gap": 100.0}, "partly_crystallised": false, "strongest_bragg_peak_of_the_cations": 0.203, "closest_pair_across_without_hydrogen": {"atoms": "S–O", "angstrom": 3.06}, "hydrogens_on_no_anion": 0, "oxygens_with_two_or_more_hydrogens": 1, "quench_ps": 14.4, "structure_from_learned_potential": {"lattice_angstrom": [[10.97, 0.0, 0.0], [-5.485, 9.5, 0.0], [0.0, 0.0, 25.703]], "sites_fractional": [["W", 0.1708, 0.6724, 0.0621], ["S", 0.838, 0.3387, 0.0013], ["S", 0.838, 0.3392, 0.1229], ["W", 0.3391, 0.0063, 0.0627], ["S", 0.0048, 0.6733, 0.0015], ["S", 0.0046, 0.6718, 0.1231], ["W", 0.1712, 0.1738, 0.0627], ["S", 0.8386, 0.8393, 0.0017], ["S", 0.8373, 0.8391, 0.1236], ["W", 0.3383, 0.5057, 0.0621], ["S", 0.0045, 0.1717, 0.0014], ["S", 0.0043, 0.1724, 0.1233], ["W", 0.5052, 0.8396, 0.0618], ["S", 0.1713, 0.5059, 0.0015], ["S", 0.1716, 0.5063, 0.1228], ["W", 0.5047, 0.3392, 0.0623], ["S", 0.1705, 0.0046, 0.0038], ["S", 0.1709, 0.0065, 0.123], ["W", 0.6713, 0.6726, 0.0622], ["S", 0.3377, 0.3384, 0.0013], ["S", 0.3382, 0.3396, 0.1231], ["W", 0.8374, 0.0055, 0.0624], ["S", 0.5048, 0.6729, 0.0011], ["S", 0.5046, 0.6734, 0.1228], ["W", 0.6713, 0.172, 0.0621], ["S", 0.3379, 0.8398, 0.0014], ["S", 0.3382, 0.8395, 0.1225], ["W", 0.8379, 0.5056, 0.0621], ["S", 0.5041, 0.1718, 0.0015], ["S", 0.505, 0.1729, 0.1232], ["W", 0.0027, 0.8374, 0.0631], ["S", 0.6713, 0.5058, 0.0013], ["S", 0.6718, 0.5064, 0.123], ["W", 0.0043, 0.3386, 0.0622], ["S", 0.6714, 0.0057, 0.0011], ["S", 0.6705, 0.0054, 0.123], ["O", 0.5419, 0.7158, 0.6113], ["Al", 0.447, 0.0714, 0.7263], ["Al", 0.9346, 0.2651, 0.601], ["Al", 0.7208, 0.5113, 0.6998], ["O", 0.7394, 0.6659, 0.6696], ["O", 0.2917, 0.9497, 0.5123], ["O", 0.3593, 0.7606, 0.5643], ["Al", 0.5408, 0.5719, 0.6523], ["O", 0.0884, 0.9083, 0.4198], ["O", 0.7366, 0.4575, 0.3352], ["Al", 0.1551, 0.8935, 0.6634], ["O", 0.0372, 0.1249, 0.4862], ["O", 0.3524, 0.4505, 0.6418], ["Al", 0.9088, 0.44, 0.7549], ["O", 0.3031, 0.8388, 0.4329], ["Al", 0.9428, 0.979, 0.5354], ["Al", 0.7299, 0.4559, 0.4581], ["Al", 0.7352, 0.6054, 0.3563], ["O", 0.3744, 0.4266, 0.4359], ["O", 0.7187, 0.1165, 0.8263], ["Al", 0.1103, 0.9888, 0.252], ["O", 0.1705, 0.0515, 0.8875], ["Al", 0.2875, 0.4893, 0.4797], ["Al", 0.389, 0.7376, 0.6313], ["Al", 0.554, 0.0313, 0.3119], ["O", 0.5259, 0.9001, 0.8872], ["O", 0.7793, 0.7139, 0.8539], ["O", 0.0594, 0.7654, 0.8097], ["Al", 0.0729, 0.0904, 0.8461], ["O", 0.2744, 0.1514, 0.2446], ["O", 0.7117, 0.8936, 0.6873], ["O", 0.0653, 0.9268, 0.554], ["O", 0.0955, 0.4083, 0.4844], ["O", 0.1001, 0.6755, 0.5203], ["O", 0.9511, 0.1187, 0.7447], ["Ti", 0.3275, 0.1715, 0.3098], ["O", 0.5449, 0.1669, 0.6695], ["Al", 0.7597, 0.8464, 0.8211], ["O", 0.3569, 0.4971, 0.5409], ["O", 0.8545, 0.9552, 0.5944], ["O", 0.6148, 0.6736, 0.5128], ["O", 0.309, 0.2182, 0.5567], ["O", 0.5618, 0.4758, 0.5993], ["O", 0.256, 0.6135, 0.7916], ["O", 0.7773, 0.1176, 0.4533], ["Al", 0.4508, 0.3131, 0.4528], ["Al", 0.2902, 0.7476, 0.3732], ["O", 0.5835, 0.4131, 0.5006], ["O", 0.5395, 0.454, 0.7069], ["O", 0.177, 0.4231, 0.7245], ["Al", 0.4017, 0.3169, 0.7431], ["O", 0.8067, 0.2633, 0.7371], ["O", 0.1301, 0.718, 0.3517], ["Al", 0.9542, 0.2285, 0.4797], ["Al", 0.2517, 0.0435, 0.5575], ["O", 0.8883, 0.0115, 0.8418], ["Al", 0.4849, 0.0575, 0.612], ["O", 0.5992, 0.3187, 0.4178], ["O", 0.24, 0.2217, 0.7059], ["Al", 0.3967, 0.4852, 0.3687], ["O", 0.8819, 0.7785, 0.3406], ["O", 0.552, 0.0034, 0.2459], ["Al", 0.196, 0.3347, 0.6712], ["O", 0.6964, 0.144, 0.3561], ["O", 0.8365, 0.8058, 0.7627], ["O", 0.4458, 0.1978, 0.7645], ["O", 0.6314, 0.9177, 0.5424], ["O", 0.7993, 0.5208, 0.7633], ["Al", 0.746, 0.0249, 0.3911], ["O", 0.5707, 0.1254, 0.5534], ["O", 0.0715, 0.2543, 0.6252], ["O", 0.806, 0.4351, 0.6649], ["O", 0.9824, 0.4468, 0.5893], ["O", 0.0946, 0.2596, 0.8382], ["O", 0.7741, 0.1507, 0.6336], ["O", 0.9613, 0.9981, 0.2635], ["O", 0.6094, 0.836, 0.7947], ["O", 0.2582, 0.9297, 0.7224], ["O", 0.3233, 0.1466, 0.4376], ["Al", 0.2335, 0.6106, 0.7202], ["O", 0.9209, 0.0385, 0.3818], ["Ti", 0.8884, 0.1829, 0.8006], ["O", 0.3536, 0.6216, 0.3688], ["O", 0.2128, 0.6324, 0.6508], ["O", 0.091, 0.8388, 0.2243], ["O", 0.5749, 0.6141, 0.3495], ["O", 0.2962, 0.9971, 0.6184], ["Ti", 0.8757, 0.6891, 0.8037], ["Al", 0.6581, 0.556, 0.5443], ["O", 0.5066, 0.9235, 0.6412], ["O", 0.2988, 0.7503, 0.2415], ["Al", 0.8357, 0.8372, 0.6944], ["O", 0.8365, 0.6297, 0.5441], ["Ti", 0.6898, 0.9385, 0.6143], ["Al", 0.4806, 0.7059, 0.5383], ["Al", 0.288, 0.7785, 0.5032], ["Al", 0.6856, 0.0897, 0.5184], ["O", 0.8667, 0.8785, 0.4784], ["Al", 0.0079, 0.7422, 0.5589], ["Al", 0.2624, 0.972, 0.4459], ["O", 0.3637, 0.6727, 0.4784], ["Al", 0.0018, 0.4895, 0.5192], ["O", 0.0242, 0.9375, 0.6852], ["O", 0.7447, 0.6146, 0.4273], ["Al", 0.0643, 0.8283, 0.3553], ["O", 0.9882, 0.3932, 0.805], ["Al", 0.023, 0.5646, 0.6464], ["O", 0.7003, 0.9126, 0.3263], ["Al", 0.7302, 0.2473, 0.677], ["O", 0.0432, 0.7328, 0.6276], ["O", 0.8577, 0.421, 0.4787], ["O", 0.4553, 0.8702, 0.3442], ["Al", 0.5495, 0.9613, 0.8229], ["Ti", 0.1798, 0.4291, 0.7968], ["Al", 0.87, 0.9337, 0.3194], ["Al", 0.0828, 0.0807, 0.7313], ["O", 0.8683, 0.1967, 0.5397], ["Al", 0.6493, 0.2852, 0.3569], ["Al", 0.2076, 0.9253, 0.792], ["Al", 0.3778, 0.3835, 0.5815], ["Al", 0.5656, 0.8519, 0.7292], ["O", 0.1364, 0.0399, 0.7898], ["Al", 0.998, 0.9986, 0.4343], ["O", 0.3602, 0.9532, 0.8275], ["O", 0.6409, 0.8369, 0.4178], ["Al", 0.5454, 0.7671, 0.3568], ["O", 0.5224, 0.9771, 0.7515], ["O", 0.355, 0.398, 0.7951], ["O", 0.0449, 0.5709, 0.7172], ["Al", 0.7062, 0.7449, 0.4555], ["O", 0.1681, 0.9917, 0.322], ["O", 0.3409, 0.3303, 0.3351], ["O", 0.4227, 0.7003, 0.7026], ["O", 0.4944, 0.1619, 0.3204], ["H", 0.1593, 0.8087, 0.2305], ["H", 0.3906, 0.8343, 0.2356], ["H", 0.287, 0.6858, 0.214], ["H", 0.5744, 0.077, 0.2211], ["H", 0.3486, 0.9637, 0.8642], ["H", 0.3735, 0.3709, 0.8285], ["H", 0.1579, 0.0376, 0.9244], ["H", 0.449, 0.8074, 0.8939]]}, "structure_after_r2scan": {"lattice_angstrom": [[10.97, 0.0, 0.0], [-5.485, 9.5, 0.0], [0.0, 0.0, 25.703]], "sites_fractional": [["W", 0.1739, 0.6763, 0.0674], ["S", 0.8409, 0.3421, 0.0062], ["S", 0.8409, 0.3425, 0.1284], ["W", 0.3416, 0.0096, 0.0681], ["S", 0.0074, 0.6761, 0.0062], ["S", 0.0067, 0.6743, 0.1286], ["W", 0.1743, 0.1773, 0.068], ["S", 0.8412, 0.8426, 0.0064], ["S", 0.8403, 0.8422, 0.1289], ["W", 0.3415, 0.5097, 0.0674], ["S", 0.0079, 0.176, 0.0064], ["S", 0.0072, 0.1763, 0.1289], ["W", 0.5081, 0.8432, 0.0672], ["S", 0.1744, 0.5096, 0.0064], ["S", 0.1745, 0.5097, 0.1284], ["W", 0.5074, 0.3426, 0.0677], ["S", 0.1739, 0.0089, 0.0083], ["S", 0.1729, 0.0093, 0.1286], ["W", 0.6743, 0.6762, 0.0674], ["S", 0.341, 0.3426, 0.0065], ["S", 0.3414, 0.3437, 0.1289], ["W", 0.8413, 0.0093, 0.0675], ["S", 0.5079, 0.6764, 0.0062], ["S", 0.5078, 0.6766, 0.1285], ["W", 0.6745, 0.1757, 0.0674], ["S", 0.3409, 0.8435, 0.0064], ["S", 0.3412, 0.8426, 0.1284], ["W", 0.841, 0.509, 0.0672], ["S", 0.5073, 0.1757, 0.0066], ["S", 0.5085, 0.1763, 0.1289], ["W", 0.0061, 0.841, 0.068], ["S", 0.6737, 0.509, 0.0064], ["S", 0.6747, 0.5096, 0.1285], ["W", 0.0074, 0.3424, 0.0674], ["S", 0.6751, 0.0096, 0.0061], ["S", 0.6749, 0.0091, 0.1284], ["O", 0.5403, 0.714, 0.61], ["Al", 0.4476, 0.0725, 0.7252], ["Al", 0.9336, 0.2651, 0.599], ["Al", 0.7213, 0.5111, 0.6983], ["O", 0.7401, 0.6653, 0.6676], ["O", 0.2901, 0.948, 0.5109], ["O", 0.3597, 0.7605, 0.5627], ["Al", 0.5418, 0.57, 0.6501], ["O", 0.085, 0.9049, 0.418], ["O", 0.7389, 0.4594, 0.3335], ["Al", 0.1556, 0.8939, 0.6619], ["O", 0.0351, 0.1233, 0.4843], ["O", 0.3524, 0.45, 0.6408], ["Al", 0.909, 0.4393, 0.7532], ["O", 0.2989, 0.8353, 0.4313], ["Al", 0.9418, 0.9772, 0.5336], ["Al", 0.7273, 0.4548, 0.4542], ["Al", 0.735, 0.607, 0.3536], ["O", 0.3722, 0.4258, 0.4334], ["O", 0.7207, 0.118, 0.8248], ["Al", 0.1117, 0.9869, 0.2516], ["O", 0.1665, 0.0485, 0.8884], ["Al", 0.2855, 0.4883, 0.4776], ["Al", 0.3878, 0.7372, 0.6299], ["Al", 0.5545, 0.0313, 0.3101], ["O", 0.5302, 0.9028, 0.8856], ["O", 0.7764, 0.7123, 0.8525], ["O", 0.0574, 0.7644, 0.8076], ["Al", 0.0727, 0.0893, 0.8459], ["O", 0.2757, 0.1478, 0.2426], ["O", 0.7107, 0.8914, 0.6858], ["O", 0.0643, 0.9254, 0.5521], ["O", 0.0932, 0.4073, 0.4818], ["O", 0.0989, 0.6742, 0.5189], ["O", 0.9505, 0.1169, 0.7426], ["Ti", 0.3296, 0.1731, 0.3077], ["O", 0.5448, 0.166, 0.6681], ["Al", 0.7588, 0.8457, 0.8198], ["O", 0.3539, 0.4952, 0.5391], ["O", 0.856, 0.9574, 0.5929], ["O", 0.6131, 0.6721, 0.511], ["O", 0.3057, 0.2166, 0.5559], ["O", 0.5595, 0.474, 0.5968], ["O", 0.2546, 0.6154, 0.7904], ["O", 0.7758, 0.1158, 0.4516], ["Al", 0.4483, 0.3116, 0.4502], ["Al", 0.2892, 0.7476, 0.3708], ["O", 0.5824, 0.4129, 0.4975], ["O", 0.5402, 0.4541, 0.7054], ["O", 0.1784, 0.4245, 0.7241], ["Al", 0.4023, 0.3179, 0.7422], ["O", 0.8079, 0.2629, 0.735], ["O", 0.13, 0.7194, 0.3487], ["Al", 0.953, 0.2272, 0.4775], ["Al", 0.2505, 0.0425, 0.5557], ["O", 0.8887, 0.0106, 0.8397], ["Al", 0.4852, 0.0576, 0.6103], ["O", 0.5953, 0.317, 0.4145], ["O", 0.2399, 0.2228, 0.7053], ["Al", 0.3971, 0.4868, 0.3662], ["O", 0.8814, 0.7803, 0.3385], ["O", 0.5461, 0.998, 0.2445], ["Al", 0.1957, 0.3359, 0.6705], ["O", 0.6972, 0.1453, 0.3541], ["O", 0.8351, 0.8031, 0.7613], ["O", 0.4456, 0.1981, 0.7633], ["O", 0.6324, 0.9177, 0.5411], ["O", 0.7986, 0.5188, 0.7618], ["Al", 0.7444, 0.0246, 0.3891], ["O", 0.5702, 0.1251, 0.5516], ["O", 0.0711, 0.2574, 0.6245], ["O", 0.8062, 0.4346, 0.6634], ["O", 0.9805, 0.4466, 0.5871], ["O", 0.0934, 0.2577, 0.836], ["O", 0.7735, 0.1502, 0.6315], ["O", 0.9633, 0.9982, 0.2616], ["O", 0.6094, 0.8363, 0.793], ["O", 0.2588, 0.9299, 0.7211], ["O", 0.32, 0.1441, 0.4369], ["Al", 0.2321, 0.6111, 0.7187], ["O", 0.9198, 0.0381, 0.3797], ["Ti", 0.8898, 0.1819, 0.7989], ["O", 0.3534, 0.6222, 0.3667], ["O", 0.2115, 0.6287, 0.6486], ["O", 0.0881, 0.8269, 0.2333], ["O", 0.5748, 0.6152, 0.3467], ["O", 0.296, 0.9968, 0.6168], ["Ti", 0.8729, 0.6862, 0.8029], ["Al", 0.6572, 0.5536, 0.542], ["O", 0.5072, 0.9235, 0.6392], ["O", 0.3018, 0.7323, 0.2495], ["Al", 0.836, 0.8366, 0.693], ["O", 0.8355, 0.6298, 0.5432], ["Ti", 0.6889, 0.9369, 0.6127], ["Al", 0.4779, 0.7028, 0.5367], ["Al", 0.2868, 0.7771, 0.5015], ["Al", 0.6852, 0.0896, 0.5167], ["O", 0.8652, 0.8766, 0.4766], ["Al", 0.0073, 0.7413, 0.5574], ["Al", 0.2587, 0.9687, 0.4444], ["O", 0.3632, 0.6718, 0.4769], ["Al", 0.9983, 0.4885, 0.5168], ["O", 0.0249, 0.9371, 0.6844], ["O", 0.7418, 0.6142, 0.4247], ["Al", 0.0637, 0.8292, 0.3527], ["O", 0.9893, 0.3932, 0.8032], ["Al", 0.023, 0.5643, 0.6444], ["O", 0.6996, 0.9138, 0.324], ["Al", 0.7301, 0.2466, 0.6752], ["O", 0.0444, 0.7335, 0.626], ["O", 0.8564, 0.4227, 0.4753], ["O", 0.4567, 0.8736, 0.3445], ["Al", 0.5505, 0.9627, 0.8215], ["Ti", 0.1817, 0.432, 0.7966], ["Al", 0.8693, 0.935, 0.3169], ["Al", 0.0837, 0.0804, 0.7306], ["O", 0.8681, 0.1984, 0.5375], ["Al", 0.6503, 0.2862, 0.3541], ["Al", 0.2071, 0.9241, 0.7908], ["Al", 0.3744, 0.3821, 0.5801], ["Al", 0.5654, 0.853, 0.7278], ["O", 0.1366, 0.0392, 0.7892], ["Al", 0.9961, 0.9968, 0.4323], ["O", 0.36, 0.9521, 0.8263], ["O", 0.6406, 0.8363, 0.4156], ["Al", 0.5448, 0.7676, 0.3544], ["O", 0.5246, 0.9797, 0.75], ["O", 0.3568, 0.4, 0.794], ["O", 0.0442, 0.5701, 0.7154], ["Al", 0.7042, 0.7442, 0.4536], ["O", 0.1701, 0.9973, 0.3225], ["O", 0.3429, 0.3324, 0.3324], ["O", 0.42, 0.704, 0.7016], ["O", 0.4958, 0.1629, 0.3177], ["H", 0.1541, 0.7943, 0.2398], ["H", 0.3878, 0.8167, 0.2383], ["H", 0.2777, 0.6646, 0.2219], ["H", 0.5514, 0.0662, 0.2198], ["H", 0.3484, 0.9611, 0.8632], ["H", 0.3767, 0.3745, 0.8276], ["H", 0.1592, 0.0402, 0.9256], ["H", 0.4504, 0.8141, 0.8949]]}, "definitions": "The barrier for holes is the channel's valence edge less the insulator's, and that for electrons is the insulator's conduction edge less the channel's. By our own rule, the glass's valence edge passes over one filled level for every 20 anions, which in oxides usually puts it 0.2 to 0.7 eV under the highest, and with nitrogen can put it further. Its conduction edge passes over up to as many empty levels that are spread over fewer than ten atoms.", "run_times": ["r²SCAN and HSE06 on the channel in our DFT code, 2 runs (3 to 12 atoms): 22 to 28 s each on 16 vCPUs (AMD EPYC, Intel Xeon).", "melt, quench and vibrations of the glass with PET-MAD, 6 runs (125 atoms): 1,057 to 2,979 s each on 4 vCPUs (AMD EPYC, Intel Xeon).", "r²SCAN relaxation of the glass in our DFT code, 6 runs (125 atoms): 115 to 722 s each on 16 vCPUs (AMD EPYC, Intel Xeon).", "levels of the glass in our DFT code, once with HSE06 and twice with dielectric-dependent PBE0, 6 runs (125 atoms): 191 to 329 s each on 16 vCPUs (AMD EPYC).", "melt and quench of the film with PET-MAD, 16 runs (142 atoms): 2,288 to 2,883 s each on 4 vCPUs (AMD EPYC).", "relaxation of the sheet on the film with PET-MAD and D3, 16 runs (178 atoms): 428 to 734 s each on 4 vCPUs (AMD EPYC).", "r²SCAN+rVV10 relaxation of the stack in our DFT code, 16 runs (178 atoms): 55 to 167 s each on 16 vCPUs (AMD EPYC, Intel Xeon)."]}